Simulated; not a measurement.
{"formula": "LaY15Sc4", "space_group": "P4/mmm", "property": "a calculation that gave no result", "of": {"calculation": "a calculation of field gradients", "settings": {"element": "Sc", "spin_orbit": false}}, "method": {"name": "a calculation of field gradients, for the crystal as relaxed in r²SCAN", "program": "dft"}, "notes": ["The remaining notes are on the crystal's structure and ground state.", "r²SCAN can give a metal moments that are too large, or that the real one lacks, and can choose the wrong order."], "structure": {"cell": {"a": 5.007, "c": 25.574}, "sites": [["La", "1a", 0, 0, 0], ["Y", "1c", 0.5, 0.5, 0], ["Y", "2e", 0, 0.5, 0.5], ["Y", "2h", 0.5, 0.5, 0.2049], ["Y", "2h", 0.5, 0.5, 0.4006], ["Y", "4i", 0, 0.5, 0.1052], ["Y", "4i", 0, 0.5, 0.3015], ["Sc", "2g", 0, 0, 0.2007], ["Sc", "2g", 0, 0, 0.4015]], "relaxed_in": "r²SCAN", "starting_structure": "a calculated one from the Alexandria database"}, "ground_state": {"method": "r²SCAN", "program": "dft", "energy_above_hull_meV_per_atom": 70, "magnetic_order": "antiferromagnetic"}, "notes_on_the_results": {"notes": ["The electrons settled in another state when they were calculated again."]}, "run_times": {"this_calculation": ["r²SCAN single point with electric field gradients, with its SCF unconverged (40 atoms, 100 k-points, spin-polarised): 20 min on 16 vCPUs (Intel Xeon).", "r²SCAN single point with electric field gradients, 2 runs (40 atoms, 50 k-points, spin-polarised): 17 to 31 min each on 16 vCPUs.", "Together these used 18 vCPU-hours."]}}